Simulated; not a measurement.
{"formula": "InNbF5", "space_group": "Imma", "property": "effective masses", "method": {"name": "r²SCAN without spin–orbit coupling or phonons, as the bare bands' conductivity masses, averaged over each edge's carriers at 300 K", "program": "The DFT code and BoltzTraP2 26.3.1"}, "notes": ["A carrier's mass is the harmonic mean over directions.", "The distance to the next band is the least at one k-point, among the states within 0.1 eV of the edge.", "Spin–orbit coupling on its heavy atoms can change the masses markedly.", "The moments are held in their order, which a real crystal may have lost at 300 K. Another order, even of nearly the same energy, can halve or double a heavy mass.", "Values are capped at 50 mₑ. A heavier mass is only rough, and the interpolation's noise can make it far too light.", "Coordinates of k are in the reciprocal axes of the conventional cell.", "The remaining notes are on the crystal's structure and ground state.", "r²SCAN can choose the wrong magnetic order, or give one to a crystal that really has none."], "caution": "Some of these results are doubtful; see the notes after them.", "values": {"electron_mass_mₑ": 5.9, "electron_masses_by_direction_mₑ": {"along a": 2.0, "along b": "over 50", "along c": "over 50"}, "electron_density_of_states_mass_mₑ": 16, "effective_density_of_conduction_states_at_300_K_per_cm3": 1.6e+21, "conduction_bottom_at": "Γ", "distance_to_the_next_conduction_band_of_its_spin_eV": 0.41, "hole_mass_mₑ": 10, "hole_masses_by_direction_mₑ": {"along a": 5.0, "along c": 11, "along b": "over 50"}, "hole_density_of_states_mass_mₑ": 13, "effective_density_of_valence_states_at_300_K_per_cm3": 1.1e+21, "valence_top_at": "zone-boundary point k = (0.5, 0, 0.5)", "distance_to_the_next_valence_band_of_its_spin_eV": 1.77}, "structure": {"cell": {"a": 8.022, "b": 8.438, "c": 7.938}, "sites": [["In", "4e", 0, 0.25, 0.7325], ["Nb", "4c", 0.25, 0.25, 0.25], ["F", "4e", 0, 0.25, 0.1859], ["F", "8g", 0.25, 0.0246, 0.25], ["F", "8i", 0.1829, 0.25, 0.4932]], "relaxed_in": "r²SCAN", "starting_structure": "a calculated one from the Alexandria database"}, "ground_state": {"method": "r²SCAN", "program": "dft", "energy_above_hull_meV_per_atom": 73, "magnetic_order": "antiferromagnetic"}, "notes_on_the_results": {"notes": ["Electrons, whose edge lies at Γ: 1.98 mₑ along a, 410 along b and 1300 along c, with a harmonic mean of 5.90. Their density-of-states mass, with all bands and valleys, is 15.7 mₑ. At the edge's own wavevector, the next band of its spin lies 0.49 eV higher. Among the states within 0.1 eV of the edge, that vertical distance falls to about 0.41 eV.", "Holes, whose edge lies at the zone-boundary point k = (0.5, 0, 0.5): 5.04 mₑ along a, 11.4 along c and 6600 along b, with a harmonic mean of 10.5. Their density-of-states mass, with all bands and valleys, is 12.8 mₑ. At the edge's own wavevector, the next band of its spin lies 2.23 eV lower. Among the states within 0.1 eV of the edge, that vertical distance falls to about 1.77 eV.", "The gap of these bands, 0.79 eV, is well under HSE06's, 2.31, so their edges may be other states than the real ones, or have other shapes.", "The remaining notes are on the crystal's structure and ground state.", "Against the structure on which the magnetic orders were first compared, the lowest one's relaxation strains the crystal by up to 3.4% and shifts atoms by up to 0.10 Å.", "Without a U, the gap in r²SCAN of a compound with moments on an open d shell can be several times too narrow."], "on_the_method": {"known_error": "We have no test on magnets or on bands as narrow as its electrons' and holes', whose masses depend strongly on the functional, and whose real carriers often hop as small polarons."}}, "run_times": {"this_property": ["r²SCAN single point with band energies, 5 runs (14 atoms, 192 k-points, spin-polarised): from 16 s (bands at 60 k-points) to 52 s (bands at 320 k-points) on 16 vCPUs (AMD EPYC), summing to 3.0 min.", "BoltzTraP2, band interpolation and Boltzmann transport (14 atoms, 6 bands, 576 irreducible k-points): 7 s on 4 vCPUs (AMD EPYC).", "Together these used 48 vCPU-minutes."]}}